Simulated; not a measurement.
{"formula": "LiMgGa2Br5", "space_group": "Cmc2_1", "property": "band gap", "method": {"name": "HSE06, without phonons or spin–orbit coupling, but for the values that name the coupling", "program": "dft", "known_error": "In our tests on 31 oxides and halides of Zn, Cd, Ga, In, Ge, Sn or Sb, HSE06's gap was nearly always narrower than the measured one, by 0.55 eV on average."}, "notes": ["HSE06's band edges were sought on its k-mesh, at points where the ground state's bands lie at or near their edges, and where its own levels pointed to a narrower gap. So a place that symmetry doesn't fix is usually taken from those bands, and is only rough.", "Coordinates of k are in the reciprocal axes of the conventional cell."], "values": {"band_gap_eV": 2.89, "gap_type": "indirect", "valence_top_at": "Γ", "conduction_bottom_at": "near k = (0.48, 0.09, 0)", "least_direct_gap_eV": 3.32, "least_direct_gap_at": "Γ", "band_gap_with_spin_orbit_eV": 2.86}, "structure": {"cell": {"a": 3.976, "b": 18.025, "c": 13.405}, "sites": [["Li", "4a", 0, 0.0601, 0], ["Mg", "4a", 0, 0.2888, 0.4188], ["Ga", "4a", 0, 0.382, 0.1378], ["Ga", "4a", 0, 0.39, 0.7786], ["Br", "4a", 0, 0.0044, 0.6605], ["Br", "4a", 0, 0.1404, 0.4364], ["Br", "4a", 0, 0.1969, 0.0532], ["Br", "4a", 0, 0.2222, 0.7827], ["Br", "4a", 0, 0.4375, 0.3912]], "relaxed_in": "r²SCAN+rVV10", "starting_structure": "a calculated one from the Alexandria database"}, "ground_state": {"method": "r²SCAN+rVV10", "program": "dft", "energy_above_hull_meV_per_atom": 101, "band_gap_eV": 2.46, "magnetic_order": "none"}, "notes_on_the_results": {"notes": ["The gap with spin–orbit coupling is HSE06's, less the 0.03 eV that the coupling takes from the gap in r²SCAN on this structure."]}, "run_times": {"this_property": ["HSE06 single point with band energies (18 atoms, 20 k-points, bands at 6 k-points): 37 s on 16 vCPUs (Intel Xeon).", "r²SCAN single point, 2 runs (18 atoms): 20 s (20 k-points) and 47 s (80 k-points) on 4 vCPUs (Intel Xeon).", "r²SCAN single point with band energies, 3 runs (18 atoms, 20 k-points): from 13 s (bands at 41 k-points) to 24 s (bands at 66 k-points) on 16 vCPUs (Intel Xeon), summing to 57 s.", "r²SCAN+SOC single point with band energies (18 atoms, 20 k-points, with a search for the band edges over many further k-points): 96 s on 16 vCPUs (Intel Xeon).", "Together these used 55 vCPU-minutes.", "Of these, the runs added for a study of the band edges with spin–orbit coupling (methods run: r²SCAN, r²SCAN+SOC) used 45 vCPU-minutes.", "A calculation may also rest on runs that weren't added for it."]}}